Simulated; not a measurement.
{"material": "amorphous Hf₇₄La₂₆ oxynitride with 41% N", "family": "amorphous high-κ oxides", "design": {"base": "Hf", "second": "La", "second_percent": 26, "third": null, "third_percent": 0, "fourth": null, "fourth_percent": 0, "nitrogen": 41}, "nominal_atomic_percent": {"Hf": 29.0, "La": 10.19, "N": 24.93, "O": 35.88}, "method": "One cell of this glass, which learned potentials quenched from the melt and DFT then relaxed. One cell's values scatter about the glass's. Springs kept the hot anions from pairing. So fast a quench leaves more disorder than a real glass has, and the composition may really crystallise or unmix. VASP then calculated the cells in r²SCAN+rVV10 at one k-point, without spin. A cell counts as relaxed if no force is over 0.15 eV/Å. A learned potential proposes how the ions follow a strain or a field, and directions in which it slides are pinned. That can leave one cell's modulus a fifth too high. The moduli are Voigt's averages, an upper bound. Neighbours are counted within 1.32 times the cation's usual distance to its three nearest anions, and their means are over the cations. The mean bond length averages each kind of bond's median. The formation energy is from the elements' crystals and molecules, whose runs had their own cutoff and k-meshes, with no correction. The electrons' responses are plain r²SCAN's. The spectrum is of independent electrons on a finer mesh, with the empty bands raised by HSE06's shift. Tauc's line is fitted where α is 30,000 to 200,000 per cm, and no gap is given where it ends well below the cells' lowest transitions. The index is at 633 nm, from ε∞ in a finite field, with that spectrum's dispersion.", "check_against_measurements": {"summary": "Against measurements on dense films and bulk glasses of oxides and oxynitrides, this method's mean error, and its root-mean-square error in a change, were: density 1% low and 5% (45 cases); Young's modulus 18% low and 21% (29 cases); index 1% high and 3% (34 cases); dielectric constant κ 3% low and 37% (76 cases); Tauc gap 13% low and 23% (31 cases, and 1 with no value). Over amorphous materials of all sorts, they were 1% high and 2% for 50 bond lengths, and 1% high and 13% for 53 coordination numbers. No formation energy or thermal conductivity was compared.", "properties": {"density": {"bar": "met", "least_change_taken_as_resolved": "12%"}, "Young's modulus": {"bar": "missed, with an error in a change of 21% (23% among films), against a bar of 11% and 64% for predicting no change", "least_change_taken_as_resolved": "26%"}, "refractive index": {"bar": "missed, with an error in a change of 4.1% among films, against a bar of 3.5% and 19% for predicting no change", "least_change_taken_as_resolved": "7%"}, "dielectric constant κ": {"bar": "missed, with an error in a change of 37% (45% among films), against a bar of 15% and 90% for predicting no change", "least_change_taken_as_resolved": "57%"}, "Tauc gap": {"bar": "missed, with an error in a change of 23%, against a bar of 9% and 39% for predicting no change", "least_change_taken_as_resolved": "26%"}, "mean bond length": {"bar": "missed, with an error in a change of 2.7% among films, against a bar of 2% and 22% for predicting no change", "least_change_taken_as_resolved": "4%"}, "mean coordination number": {"bar": "missed, with an error in a change of 13% (15% among films), against a bar of 10% and 69% for predicting no change", "least_change_taken_as_resolved": "17%"}}}, "atoms_in_the_cell": {"Hf": 28, "La": 10, "N": 24, "O": 35}, "density_g_per_cm3": 8.716, "youngs_modulus_gpa": 134.599, "mean_coordination": 6.0, "mean_bond_length_angstrom": 2.248, "formation_energy_ev_per_atom": -2.873, "static_dielectric_constant": 22.556, "refractive_index": 2.367, "tauc_gap_ev": 3.24, "bulk_modulus_gpa": 117.72, "shear_modulus_gpa": 51.396, "electronic_dielectric_constant": 5.276, "hse06_gap_between_levels_at_gamma_ev": 3.127, "failures": [], "structure_from_the_learned_potential": {"cubic_cell_side_angstrom": 11.153, "positions_angstrom": {"Hf": [[9.201, 9.676, 1.849], [3.279, 7.262, 9.491], [7.44, 6.954, 1.801], [10.152, 8.59, 7.459], [1.715, 5.5, 3.885], [8.107, 10.352, 10.205], [5.934, 5.455, 9.797], [3.536, 3.261, 9.838], [4.857, 5.818, 4.218], [3.239, 1.032, 1.017], [7.364, 2.368, 9.28], [2.069, 4.839, 7.151], [0.082, 2.684, 5.315], [0.661, 5.868, 9.74], [5.766, 3.551, 1.773], [3.382, 5.649, 1.221], [5.26, 2.83, 7.097], [4.909, 8.978, 0.388], [9.045, 1.57, 2.58], [9.439, 6.483, 4.358], [5.5, 11.116, 6.127], [0.947, 3.047, 1.726], [8.781, 4.155, 0.48], [7.522, 3.183, 4.792], [4.566, 11.02, 9.159], [8.735, 6.987, 9.996], [7.152, 9.169, 4.116], [4.111, 8.862, 3.424]], "La": [[6.364, 7.853, 7.153], [3.276, 2.316, 4.158], [1.986, 10.628, 6.944], [0.744, 10.421, 3.79], [6.3, 0.225, 1.928], [8.783, 0.629, 6.531], [9.346, 4.693, 7.456], [1.401, 9.84, 10.62], [11.048, 7.141, 1.632], [10.8, 2.1, 9.544]], "N": [[8.58, 0.154, 0.796], [8.298, 10.793, 3.415], [3.263, 3.357, 7.777], [5.598, 7.611, 4.845], [9.47, 2.107, 4.541], [5.903, 1.014, 7.99], [7.429, 5.827, 0.029], [1.222, 3.518, 3.751], [10.185, 2.768, 1.231], [0.211, 6.772, 3.953], [7.408, 2.709, 2.762], [6.091, 10.292, 10.514], [8.647, 8.368, 0.318], [3.37, 6.905, 2.943], [6.107, 8.648, 2.146], [2.009, 2.525, 0.02], [3.582, 9.169, 9.89], [4.611, 1.891, 2.153], [0.061, 9.59, 1.699], [9.017, 3.607, 9.646], [8.629, 8.003, 3.25], [8.717, 0.756, 9.036], [5.637, 3.676, 8.961], [3.67, 10.108, 1.572]], "O": [[10.205, 5.761, 10.97], [8.564, 8.827, 8.682], [0.426, 4.617, 6.039], [1.444, 5.177, 1.664], [7.462, 6.207, 8.541], [4.005, 1.295, 6.059], [4.581, 6.924, 11.151], [1.892, 6.616, 8.117], [8.588, 4.841, 5.175], [2.672, 9.59, 4.623], [1.496, 7.47, 10.823], [7.208, 9.806, 6.118], [4.719, 4.364, 0.196], [9.059, 5.634, 2.274], [4.839, 6.594, 8.464], [6.205, 5.482, 2.673], [4.472, 9.843, 7.338], [4.396, 1.463, 10.476], [9.174, 7.316, 6.199], [6.68, 1.459, 5.38], [10.537, 2.215, 7.204], [0.539, 9.354, 8.537], [0.606, 4.235, 8.673], [3.898, 4.362, 2.754], [2.674, 5.256, 10.265], [1.746, 1.201, 2.432], [5.393, 10.417, 4.12], [10.628, 10.012, 6.119], [7.05, 2.943, 0.18], [1.311, 1.111, 5.285], [10.355, 6.796, 8.627], [3.091, 5.399, 5.421], [2.489, 0.284, 8.969], [5.566, 4.016, 5.245], [7.597, 3.079, 7.149]]}}, "structure_relaxed_by_dft": {"cubic_cell_side_angstrom": 11.153, "positions_angstrom": {"Hf": [[9.193, 9.671, 1.841], [3.281, 7.271, 9.505], [7.424, 6.947, 1.806], [10.132, 8.57, 7.437], [1.696, 5.501, 3.923], [8.09, 10.338, 10.202], [5.941, 5.453, 9.791], [3.543, 3.268, 9.837], [4.85, 5.819, 4.217], [3.223, 1.024, 1.014], [7.37, 2.376, 9.276], [2.086, 4.837, 7.143], [0.07, 2.684, 5.298], [0.672, 5.865, 9.722], [5.765, 3.555, 1.771], [3.386, 5.637, 1.238], [5.269, 2.813, 7.082], [4.9, 8.963, 0.417], [9.044, 1.578, 2.56], [9.423, 6.471, 4.329], [5.484, 11.096, 6.142], [0.943, 3.066, 1.721], [8.786, 4.162, 0.464], [7.51, 3.177, 4.799], [4.56, 11.012, 9.182], [8.75, 6.991, 9.983], [7.203, 9.178, 4.146], [4.123, 8.866, 3.459]], "La": [[6.418, 7.818, 7.136], [3.283, 2.298, 4.152], [1.976, 10.659, 6.963], [0.733, 10.382, 3.809], [6.278, 0.209, 1.967], [8.773, 0.626, 6.548], [9.367, 4.681, 7.448], [1.354, 9.839, 10.616], [11.054, 7.143, 1.622], [10.827, 2.09, 9.543]], "N": [[8.543, 0.168, 0.808], [8.314, 10.803, 3.438], [3.282, 3.357, 7.769], [5.621, 7.6, 4.852], [9.456, 2.091, 4.535], [5.899, 0.999, 7.998], [7.439, 5.858, 0.025], [1.239, 3.512, 3.747], [10.182, 2.773, 1.206], [0.2, 6.805, 3.952], [7.391, 2.696, 2.763], [6.079, 10.294, 10.533], [8.673, 8.399, 0.275], [3.386, 6.899, 2.963], [6.121, 8.648, 2.163], [2.006, 2.56, 0.016], [3.554, 9.185, 9.955], [4.598, 1.89, 2.138], [0.059, 9.582, 1.708], [9.037, 3.605, 9.636], [8.65, 8.017, 3.214], [8.734, 0.746, 9.035], [5.639, 3.676, 8.941], [3.697, 10.132, 1.623]], "O": [[10.206, 5.763, 10.945], [8.552, 8.82, 8.663], [0.453, 4.639, 5.992], [1.448, 5.188, 1.692], [7.483, 6.177, 8.533], [3.986, 1.279, 6.056], [4.571, 6.921, 0.016], [1.913, 6.612, 8.115], [8.615, 4.811, 5.168], [2.689, 9.597, 4.652], [1.486, 7.456, 10.818], [7.206, 9.821, 6.146], [4.73, 4.372, 0.185], [9.063, 5.636, 2.276], [4.868, 6.637, 8.491], [6.208, 5.483, 2.662], [4.434, 9.858, 7.362], [4.381, 1.467, 10.467], [9.081, 7.346, 6.159], [6.644, 1.475, 5.418], [10.552, 2.232, 7.189], [0.517, 9.344, 8.526], [0.621, 4.233, 8.648], [3.929, 4.355, 2.757], [2.683, 5.262, 10.26], [1.716, 1.204, 2.394], [5.424, 10.402, 4.141], [10.611, 10.01, 6.109], [7.056, 2.987, 0.16], [1.296, 1.109, 5.265], [10.366, 6.788, 8.585], [3.111, 5.394, 5.423], [2.448, 0.291, 9.018], [5.566, 4.002, 5.224], [7.614, 3.065, 7.16]]}}, "run_times": ["melt and quench on the learned potential PET-MAD-S 1.6 (with VASP's single points, to correct its pressure), 6 runs (97 to 102 atoms): 8,433 to 13,407 s each on 4 vCPUs (AMD EPYC).", "r²SCAN+rVV10 relaxation in VASP, 6 runs (97 to 102 atoms): 774 to 1,527 s each on 16 vCPUs (AMD EPYC, Intel Xeon).", "r²SCAN response to a field in VASP, 4 runs (97 to 102 atoms): 2,875 to 5,791 s each on 16 vCPUs (AMD EPYC, Intel Xeon).", "r²SCAN+rVV10 force constants in VASP, 4 runs (97 to 102 atoms): 816 to 2,062 s each on 16 vCPUs (AMD EPYC, Intel Xeon).", "r²SCAN+rVV10 elastic constants in VASP, 6 runs (97 to 102 atoms): 1,285 to 3,997 s each on 16 vCPUs (AMD EPYC, Intel Xeon).", "HSE06 levels in VASP, 4 runs (97 to 102 atoms): 435 to 543 s each on 16 vCPUs (AMD EPYC).", "r²SCAN optical spectrum in VASP, 4 runs (97 to 102 atoms): 816 to 1,554 s each on 16 vCPUs (AMD EPYC, Intel Xeon).", "a step, with no result: 4,953 s on 16 vCPUs (AMD EPYC)."]}